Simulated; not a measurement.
{"formula": "KLiN2H4S2O6", "space_group": "P2_1", "property": "band gap", "method": {"name": "HSE06, without phonons or spin–orbit coupling, but for the values that name the coupling", "program": "dft"}, "notes": ["Coordinates of k are in the reciprocal axes of the conventional cell."], "structure": {"cell": {"a": 5.18, "b": 8.461, "c": 8.836, "beta": 105.15}, "sites": [["K", "2a", 0.2039, 0, 0.0379], ["Li", "2a", 0.0979, 0.6892, 0.6581], ["N", "2a", 0.4128, 0.3092, 0.7375], ["N", "2a", 0.4462, 0.4518, 0.4266], ["H", "2a", 0.3268, 0.5476, 0.4291], ["H", "2a", 0.3569, 0.9827, 0.5408], ["H", "2a", 0.46, 0.3397, 0.6356], ["H", "2a", 0.4897, 0.2011, 0.7771], ["S", "2a", 0.0857, 0.308, 0.7055], ["S", "2a", 0.3608, 0.3701, 0.25], ["O", "2a", 0.0022, 0.4734, 0.6789], ["O", "2a", 0.0339, 0.7116, 0.4337], ["O", "2a", 0.0334, 0.243, 0.8465], ["O", "2a", 0.0777, 0.3307, 0.2264], ["O", "2a", 0.4033, 0.4822, 0.1333], ["O", "2a", 0.4727, 0.7288, 0.738]], "relaxed_in": "r²SCAN", "starting_structure": "a measured one from the Crystallography Open Database"}, "values": {"band_gap_eV": 7.3, "gap_type": "indirect", "valence_top_at": "zone-boundary point k = (0.5, 0, 0)", "conduction_bottom_at": "Γ", "least_direct_gap_eV": 7.38, "least_direct_gap_at": "Γ", "band_gap_with_spin_orbit_eV": 7.3}, "ground_state": {"method": "r²SCAN", "program": "dft", "energy_above_hull_meV_per_atom": 74, "band_gap_eV": 6.16, "magnetic_order": "none"}, "notes_on_the_results": {"notes": ["Spin–orbit coupling doesn't change the gap in r²SCAN on this structure, and so is taken not to change HSE06's."], "on_the_method": {"known_error": "In our tests on 19 crystals other than halides to which it gave over 6 eV, HSE06 missed the measured gap, mostly an edge of absorption, by 0.65 eV on average, and was usually too narrow."}}, "run_times": {"this_property": ["HSE06 single point with band energies (32 atoms, 20 k-points, bands at 6 k-points): 47 s on 16 vCPUs (AMD EPYC).", "r²SCAN+SOC single point with band energies (32 atoms, 24 k-points, with a search for the band edges over many further k-points): 2.2 min on 16 vCPUs (AMD EPYC).", "Together these used 47 vCPU-minutes.", "Of these, the runs added for a study of the band edges with spin–orbit coupling (methods run: r²SCAN+SOC) used 35 vCPU-minutes.", "A calculation may also rest on runs that weren't added for it."]}}